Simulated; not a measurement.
{"formula": "Nb2NiGa3", "space_group": "P6_3/mmc", "property": "optical response and colour of a metal", "method": {"name": "r²SCAN", "program": "dft", "known_error": "In our tests on 21 metals, its reflectance near 633 nm missed the measured one by 4 percentage points in the median, but by 19 to 28 in copper, TiN and AuAl₂, and in an earlier test by 38 in VN."}, "notes": ["The spectrum is that of independent particles, without local fields or spin–orbit coupling. The free electrons' damping isn't calculated, but taken as 0.1 eV. The transitions between bands are smeared by 0.1 eV, and their lifetimes, which would smooth peaks and dips, are left out.", "A reflectance is a flat surface's at normal incidence, and the colour is that of its mirror reflection in daylight. They and ε are means over polarisations. The film is free-standing and has that mean ε, and the sunlight is AM1.5G. The sphere is far smaller than the wavelength, and a value for a range is a mean over photon energy. The dip is the lowest clear local minimum from 390 to 750 nm, and its place is only rough.", "The lowest plasmon is taken as the first energy at which ε₁ rises through zero with an ε₂ under 2, or under 5 if that zero is sharp. The strongest peak of energy loss can lie far higher. Over 8 eV ε₁ often grazes zero, so the plasmon can be many eV wide, and another zero could have counted. Its energy hasn't been tested against measurement."], "values": {"unscreened_plasma_energy_of_free_electrons_eV": 2.98, "least_unscreened_plasma_energy_over_polarisations_eV": 2.37, "polarisation_of_plasmon_and_onset": "along c", "lowest_plasmon_eV": 18.7, "interband_onset_eV": null, "reflectance_percent": {"450 nm": 49, "550 nm": 54, "633 nm": 53, "650 nm": 52}, "permittivity_at_633_nm": {"ε1": 7.7, "ε2": 24}, "dip_in_reflectance": {"wavelength_nm": 740, "reflectance_percent": 50}, "interband_ε2": {"0.5 eV": 54, "0.75 eV": 54, "1 eV": 43, "1.25 eV": 31, "1.5 eV": 22, "2 eV": 24, "3 eV": 14, "5 eV": 13}, "colour_CIELAB": {"L*": 78, "a*": -1, "b*": 4, "C*": 4}, "sunlight_absorbed_by_an_opaque_piece_percent": 44, "daylight_through_a_10_nm_film_percent": 20, "width_of_hyperbolic_range_eV": 0.0, "absorption_of_a_small_sphere_in_water_um2_per_um3": {"400 to 700 nm": 13, "700 to 1350 nm": 4.9}, "mean_interband_ε2_from_800_to_2500_nm": 41}, "structure": {"cell": {"a": 5.078, "c": 7.806}, "sites": [["Nb", "4f", "1/3", "2/3", 0.0694], ["Ni", "2a", 0, 0, 0], ["Ga", "6h", 0.8313, 0.6626, 0.25]], "relaxed_in": "r²SCAN", "starting_structure": "a calculated one from the Alexandria database"}, "ground_state": {"method": "r²SCAN", "program": "dft", "energy_above_hull_meV_per_atom": 0, "magnetic_order": "none"}, "notes_on_the_results": {"notes": ["The free electrons' plasma energy is 2.98 eV (2.4 across c and 3.9 along c). The plasmon is given for light polarised along c, where the crystal conducts best. That polarisation's ε₁ first rises through zero at 0.52 eV, but with an ε₂ of 83 that is too damped to count as a plasmon. The lowest zero that is sharp, or has little loss, is the plasmon at 18.70 eV.", "Up to 8 eV, the mean ε₂ of the transitions between bands has a local peak of 59 at 0.6 eV. For light polarised along c, the ε₂ of the transitions between bands is already over 1 at 0.3 eV, the lowest energy that is looked at, so no onset is given. A clear window, in which it stays under 1 just above the plasmon, is looked for only where the plasmon lies under 5 eV.", "At 633 nm, depending on the polarisation, it reflects 52% across c and 56% along c, a contrast of 4 points.", "The absorption of a small sphere of it in water has no strong, clear peak between 0.5 and 5 eV, but rises to 35 μm² per μm³ by 5 eV. The sphere's plasmon needs ε₁ near −3.5 and a small ε₂.", "From 0.65 eV to 1.47 eV, ε₁ is negative for one polarisation and positive for another, and that is the widest of several such stretches. But to count as hyperbolic it has to be larger in size than ε₂ in both, and no such range is 0.05 eV wide. Within that stretch it comes nearest at 0.83 eV, where ε is 23 + 45i across c and −28 + 55i along c."]}, "run_times": {"this_property": ["r²SCAN single point with independent-particle optics (12 atoms, 486 k-points, 168 bands, k·p interpolation between the k-points): 2.0 min on 4 vCPUs (AMD EPYC)."]}}